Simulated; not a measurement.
{"material": "Al(001) on RuO₂(110) (rutile structure)", "family": "metal films on ceramics with which they would react", "design": {"metal": "Al(001)", "substrate": "RuO2(110)"}, "interface": "Al(001) on RuO₂(110) (rutile structure)", "metal_structure": "fcc", "model": "A clean film on a clean face, at 0 K. It is strained to a common cell with at least six of its atoms to a layer, and never to a smaller one or a multiple of that, even where the two lattices match, so it usually meets the face at many different sites. The work of adhesion is the work to part them, or twice the metal's surface energy if that is less. The contact angle follows from it by the Young–Dupré equation.", "method": "r²SCAN+rVV10 with PAW at 450 eV, in the DFT code. The learned potential PET-MAD searched for the face's reconstruction and the film's placing, and DFT relaxed the lowest that it found, with the ceramic's lower half held and the film's outer layers rigid. There is no dipole correction. Each material's crystal and surface energy, and an insulator's band edges, were calculated once beforehand, and aren't among this design's timed runs.", "check_against_measurements": {"summary": "This method failed its check. On 45 pairs that would react, changes in the work of adhesion were 1.3 J/m² from those of liquid drops, mostly read at second hand, where 0.45 was allowed and predicting none gives 0.94. Under half of the large changes had the right sign. The drops' works were divided by 0.78, for temperature. A real drop lies on the products of its reaction, while this film lies on the unreacted crystal. The angle was not scored, and the height and any barrier are unchecked.", "properties": {}}, "caution": "Some of these results are doubtful; see the notes after them.", "work_of_adhesion_J_per_m2": 2.39, "work_to_part_J_per_m2": 3.48, "work_to_part_before_sides_relax_J_per_m2": 5.8, "work_to_part_by_PET_MAD_J_per_m2": 3.06, "given_back_as_sides_relax_J_per_m2": {"film": 0.32, "ceramic": 2.0}, "contact_angle_degrees": 0, "metal_surface_energy_J_per_m2": 1.2, "ceramic_surface_energy_mean_of_both_faces_J_per_m2": 1.71, "first_layer_above_highest_ceramic_atom_angstrom": 0.73, "first_layer_to_nearest_ceramic_atom": {"Al–O": {"least_angstrom": 1.74, "mean_angstrom": 1.93, "film_atoms": 12, "film_atoms_near_the_least": 11, "near_means_within_angstrom": 0.35}, "Al–Ru": {"least_angstrom": 2.52, "mean_angstrom": 2.65, "film_atoms": 12, "film_atoms_near_the_least": 11, "near_means_within_angstrom": 0.35}}, "in_the_top_angstrom_of_a_cell_of_the_bare_face": "1 O", "area_angstrom2": 98.0, "film_principal_strains": [0.0575, -0.0292], "angle_as_laid_between_film_shortest_in_plane_bond_and_face_shortest_repeat_degrees": 22.1, "k_mesh": [4, 2, 1], "crystals": ["RuO₂ is indexed in P42/mnm, with a = 4.467 Å, c = 3.104 Å, as DFT relaxed it. It started from the Crystallography Open Database's entry 9007541, which PET-MAD relaxed first."], "structure_relaxed_by_PET_MAD": {"cell_angstrom": [[-6.317, 0.0, 0.0], [0.0, -15.519, 0.0], [0.0, 0.0, 26.994]], "elements": ["O", "O", "O", "O", "O", "Ru", "Ru", "Ru", "Ru", "Ru", "Ru", "Ru", "Ru", "Ru", "Ru", "O", "O", "O", "O", "O", "O", "O", "O", "O", "O", "O", "O", "O", "O", "O", "O", "O", "O", "O", "O", "Ru", "Ru", "Ru", "Ru", "Ru", "Ru", "Ru", "Ru", "Ru", "Ru", "O", "O", "O", "O", "O", "O", "O", "O", "O", "O", "O", "O", "O", "O", "O", "O", "O", "O", "O", "O", "Ru", "Ru", "Ru", "Ru", "Ru", "Ru", "Ru", "Ru", "Ru", "Ru", "O", "O", "O", "O", "O", "O", "O", "O", "O", "O", "O", "O", "O", "O", "O", "Al", "Al", "Al", "Al", "Al", "Al", "Al", "Al", "Al", "Al", "Al", "Al", "Al", "Al", "Al", "Al", "Al", "Al", "Al", "Al", "Al", "Al", "Al", "Al", "Al", "Al", "Al", "Al", "Al", "Al", "Al", "Al", "Al", "Al", "Al", "Al", "Al", "Al", "Al", "Al", "Al", "Al", "Al", "Al", "Al", "Al", "Al", "Al"], "positions_angstrom": [[-3.16, -12.417, 5.5], [-3.16, -9.313, 5.5], [-3.16, -6.209, 5.5], [-3.16, -3.105, 5.5], [-3.16, -0.001, 5.5], [-0.001, -12.417, 6.749], [-0.001, -9.313, 6.749], [-0.001, -6.209, 6.749], [-0.001, -3.105, 6.749], [-0.001, -0.002, 6.749], [-3.16, -10.864, 6.582], [-3.16, -7.761, 6.582], [-3.16, -4.657, 6.582], [-3.16, -1.553, 6.582], [-3.16, -13.968, 6.582], [-5.114, -10.865, 6.62], [-5.114, -7.761, 6.62], [-5.114, -4.657, 6.62], [-5.114, -1.553, 6.62], [-5.114, -13.969, 6.62], [-1.205, -10.865, 6.62], [-1.205, -7.761, 6.62], [-1.205, -4.658, 6.62], [-1.205, -1.554, 6.62], [-1.205, -13.969, 6.62], [-3.159, -12.416, 7.896], [-3.159, -9.312, 7.896], [-3.159, -6.208, 7.896], [-3.159, -3.104, 7.896], [-3.159, -0.001, 7.896], [-0.0, -12.416, 8.608], [-0.0, -9.312, 8.608], [-0.0, -6.208, 8.608], [-0.0, -3.104, 8.608], [-0.0, -0.0, 8.608], [-3.159, -12.415, 9.824], [-3.159, -9.311, 9.824], [-3.159, -6.208, 9.824], [-3.159, -3.104, 9.824], [-3.159, 0.0, 9.824], [0.0, -10.863, 9.824], [0.0, -7.76, 9.824], [0.0, -4.656, 9.824], [0.0, -1.552, 9.824], [0.0, -13.967, 9.824], [-1.929, -10.863, 9.824], [-1.929, -7.76, 9.824], [-1.929, -4.656, 9.824], [-1.929, -1.552, 9.824], [-1.929, -13.967, 9.824], [-4.388, -10.863, 9.824], [-4.388, -7.76, 9.824], [-4.388, -4.656, 9.824], [-4.388, -1.552, 9.824], [-4.388, -13.967, 9.824], [-0.047, -12.411, 11.074], [-0.047, -9.316, 11.074], [-0.046, -6.208, 11.079], [-0.037, -3.103, 11.08], [-0.052, -0.004, 11.065], [-3.008, -12.409, 11.783], [-3.049, -9.349, 11.75], [-3.042, -6.172, 11.746], [-3.028, -3.112, 11.771], [-3.002, 0.011, 11.711], [0.185, -12.401, 13.096], [0.174, -9.313, 13.098], [0.148, -6.209, 13.139], [0.195, -3.088, 13.135], [0.196, -0.002, 13.109], [-3.075, -10.874, 12.986], [-3.134, -7.763, 12.857], [-3.083, -4.649, 12.985], [-3.075, -1.521, 12.893], [-3.085, -13.995, 12.917], [-4.963, -10.852, 12.867], [-5.013, -7.751, 12.87], [-4.986, -4.67, 12.933], [-4.956, -1.544, 12.861], [-4.97, -13.973, 12.819], [-1.149, -10.869, 13.508], [-1.166, -7.803, 13.406], [-1.142, -4.619, 13.45], [-1.127, -1.516, 13.552], [-1.135, -13.981, 13.451], [-3.166, -12.577, 14.513], [-3.161, -9.166, 14.451], [-2.98, -6.364, 14.415], [-3.103, -2.908, 14.464], [-3.192, -0.068, 14.596], [-3.288, -5.475, 15.901], [-0.684, -4.43, 15.222], [-4.687, -3.091, 15.331], [-1.948, -7.875, 15.091], [-5.772, -6.731, 15.626], [-4.727, -12.094, 15.241], [-0.745, -10.748, 15.281], [-4.721, -9.291, 15.389], [-2.825, -14.061, 15.612], [-0.284, -13.894, 15.105], [-1.908, -17.135, 15.232], [-4.944, -15.882, 15.368], [-5.162, -4.709, 17.534], [-2.356, -3.473, 17.462], [0.117, -2.125, 17.383], [-4.017, -7.492, 17.538], [-1.339, -6.103, 17.554], [-5.473, -11.142, 17.583], [-2.866, -10.003, 17.413], [-0.425, -8.675, 17.368], [-4.692, -13.85, 17.464], [-1.663, -12.415, 17.423], [-3.495, -16.479, 17.581], [-0.947, -15.159, 17.432], [-3.217, -5.424, 19.499], [-0.585, -4.131, 19.499], [-4.27, -2.838, 19.499], [-2.164, -8.01, 19.499], [-5.849, -6.717, 19.499], [-3.744, -11.89, 19.499], [-1.111, -10.597, 19.499], [-4.796, -9.304, 19.499], [-2.691, -14.477, 19.499], [-0.058, -13.183, 19.499], [-1.638, -17.063, 19.499], [-5.323, -15.77, 19.499], [-5.06, -4.777, 21.494], [-2.428, -3.484, 21.494], [0.205, -2.191, 21.494], [-4.007, -7.364, 21.494], [-1.375, -6.071, 21.494], [-5.586, -11.244, 21.494], [-2.954, -9.95, 21.494], [-0.322, -8.657, 21.494], [-4.533, -13.83, 21.494], [-1.901, -12.537, 21.494], [-3.48, -16.416, 21.494], [-0.848, -15.123, 21.494]]}, "structure_relaxed_by_DFT": {"cell_angstrom": [[-6.317, 0.0, 0.0], [0.0, -15.519, 0.0], [0.0, 0.0, 26.994]], "elements": ["O", "O", "O", "O", "O", "Ru", "Ru", "Ru", "Ru", "Ru", "Ru", "Ru", "Ru", "Ru", "Ru", "O", "O", "O", "O", "O", "O", "O", "O", "O", "O", "O", "O", "O", "O", "O", "O", "O", "O", "O", "O", "Ru", "Ru", "Ru", "Ru", "Ru", "Ru", "Ru", "Ru", "Ru", "Ru", "O", "O", "O", "O", "O", "O", "O", "O", "O", "O", "O", "O", "O", "O", "O", "O", "O", "O", "O", "O", "Ru", "Ru", "Ru", "Ru", "Ru", "Ru", "Ru", "Ru", "Ru", "Ru", "O", "O", "O", "O", "O", "O", "O", "O", "O", "O", "O", "O", "O", "O", "O", "Al", "Al", "Al", "Al", "Al", "Al", "Al", "Al", "Al", "Al", "Al", "Al", "Al", "Al", "Al", "Al", "Al", "Al", "Al", "Al", "Al", "Al", "Al", "Al", "Al", "Al", "Al", "Al", "Al", "Al", "Al", "Al", "Al", "Al", "Al", "Al", "Al", "Al", "Al", "Al", "Al", "Al", "Al", "Al", "Al", "Al", "Al", "Al"], "positions_angstrom": [[-3.16, -12.417, 5.5], [-3.16, -9.313, 5.5], [-3.16, -6.209, 5.5], [-3.16, -3.105, 5.5], [-3.16, -0.001, 5.5], [-0.001, -12.417, 6.749], [-0.001, -9.313, 6.749], [-0.001, -6.209, 6.749], [-0.001, -3.105, 6.749], [-0.001, -0.002, 6.749], [-3.16, -10.864, 6.582], [-3.16, -7.761, 6.582], [-3.16, -4.657, 6.582], [-3.16, -1.553, 6.582], [-3.16, -13.968, 6.582], [-5.114, -10.865, 6.62], [-5.114, -7.761, 6.62], [-5.114, -4.657, 6.62], [-5.114, -1.553, 6.62], [-5.114, -13.969, 6.62], [-1.205, -10.865, 6.62], [-1.205, -7.761, 6.62], [-1.205, -4.658, 6.62], [-1.205, -1.554, 6.62], [-1.205, -13.969, 6.62], [-3.159, -12.416, 7.896], [-3.159, -9.312, 7.896], [-3.159, -6.208, 7.896], [-3.159, -3.104, 7.896], [-3.159, -0.001, 7.896], [-0.0, -12.416, 8.608], [-0.0, -9.312, 8.608], [-0.0, -6.208, 8.608], [-0.0, -3.104, 8.608], [-0.0, -0.0, 8.608], [-3.159, -12.415, 9.824], [-3.159, -9.311, 9.824], [-3.159, -6.208, 9.824], [-3.159, -3.104, 9.824], [-3.159, 0.0, 9.824], [0.0, -10.863, 9.824], [0.0, -7.76, 9.824], [0.0, -4.656, 9.824], [0.0, -1.552, 9.824], [0.0, -13.967, 9.824], [-1.929, -10.863, 9.824], [-1.929, -7.76, 9.824], [-1.929, -4.656, 9.824], [-1.929, -1.552, 9.824], [-1.929, -13.967, 9.824], [-4.388, -10.863, 9.824], [-4.388, -7.76, 9.824], [-4.388, -4.656, 9.824], [-4.388, -1.552, 9.824], [-4.388, -13.967, 9.824], [-0.048, -12.413, 11.058], [-0.042, -9.315, 11.066], [-0.04, -6.207, 11.064], [-0.041, -3.103, 11.071], [-0.05, -0.005, 11.054], [-3.012, -12.4, 11.764], [-3.062, -9.337, 11.729], [-3.047, -6.167, 11.73], [-3.024, -3.104, 11.752], [-3.001, 0.015, 11.689], [0.173, -12.402, 13.103], [0.158, -9.307, 13.1], [0.139, -6.188, 13.122], [0.192, -3.067, 13.137], [0.18, 0.015, 13.087], [-3.085, -10.863, 12.948], [-3.153, -7.754, 12.826], [-3.083, -4.638, 12.953], [-3.082, -1.509, 12.855], [-3.096, -13.999, 12.879], [-4.968, -10.842, 12.853], [-5.017, -7.739, 12.867], [-4.978, -4.654, 12.918], [-4.952, -1.528, 12.832], [-4.97, -13.969, 12.783], [-1.168, -10.866, 13.478], [-1.184, -7.79, 13.327], [-1.147, -4.603, 13.423], [-1.147, -1.494, 13.564], [-1.161, -13.979, 13.462], [-3.181, -12.594, 14.496], [-3.142, -9.135, 14.456], [-2.982, -6.368, 14.4], [-3.104, -2.88, 14.46], [-3.208, -0.086, 14.609], [-3.299, -5.509, 15.884], [-0.682, -4.416, 15.189], [-4.693, -3.106, 15.288], [-1.889, -7.853, 15.026], [-5.763, -6.71, 15.618], [-4.73, -12.072, 15.191], [-0.772, -10.755, 15.244], [-4.735, -9.277, 15.342], [-2.836, -14.067, 15.582], [-0.272, -13.884, 15.093], [-1.907, -17.123, 15.227], [-4.98, -15.899, 15.343], [-5.168, -4.707, 17.479], [-2.352, -3.474, 17.437], [0.134, -2.15, 17.33], [-4.029, -7.476, 17.53], [-1.329, -6.112, 17.506], [-5.474, -11.139, 17.522], [-2.897, -9.98, 17.443], [-0.42, -8.681, 17.319], [-4.719, -13.86, 17.408], [-1.672, -12.428, 17.422], [-3.506, -16.467, 17.576], [-0.95, -15.192, 17.384], [-3.206, -5.441, 19.473], [-0.574, -4.147, 19.473], [-4.259, -2.854, 19.473], [-2.154, -8.027, 19.473], [-5.839, -6.734, 19.473], [-3.733, -11.907, 19.473], [-1.101, -10.614, 19.473], [-4.786, -9.32, 19.473], [-2.68, -14.493, 19.473], [-0.048, -13.2, 19.473], [-1.627, -17.08, 19.473], [-5.312, -15.787, 19.473], [-5.049, -4.794, 21.468], [-2.417, -3.501, 21.468], [0.215, -2.208, 21.468], [-3.996, -7.38, 21.468], [-1.364, -6.087, 21.468], [-5.576, -11.26, 21.468], [-2.943, -9.967, 21.468], [-0.311, -8.674, 21.468], [-4.523, -13.847, 21.468], [-1.89, -12.554, 21.468], [-3.47, -16.433, 21.468], [-0.838, -15.14, 21.468]]}, "work_of_adhesion_is_capped": "The calculated work to part is larger than the metal's own work of cohesion, so the work of adhesion is the latter. The work to part is the interface's, and a margin of under about 0.1 J/m² doesn't settle which would break first.", "notes_on_the_results": {"known_limit": "There is no Hubbard U, and no spin unless the metal is a magnet, so the oxide's metal ions at the cut face may be poorly described. ", "warnings": ["The ceramic's top, from which the height is taken, is at its highest O, and 0.43 Å above the bare face's. Of the atoms in its outer 1 Å, 10 of 10 O have risen by 0.24 to 0.54 Å.", "By PET-MAD's energies of known phases, these two would react, by 1.72 eV an atom. This is their contact before any new phase has grown."]}, "run_times": ["search of a film's placings with PET-MAD (138 atoms): 200 s on 16 vCPUs (AMD EPYC).", "r²SCAN+rVV10 relaxation of a slab, 5 runs (48 to 138 atoms): 35 to 1,315 s each on 16 vCPUs (AMD EPYC, Intel Xeon)."]}